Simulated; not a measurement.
{"formula": "BiGaTeO6", "space_group": "P312", "property": "point defect", "of": {"defect": "Te on Ga's site"}, "method": {"name": "r²SCAN supercell at one k-point, searched from several starting structures in PBEsol, corrected for its size, and set against HSE06's band edges", "program": "VASP 6.6.1, with our DFT code for the band edges and the permittivity, and pydefect 0.10.1 for the correction", "known_error": "This sort of defect wasn't checked systematically, but donors' levels deeper than 0.1 eV were 0.4 eV from measured ones on average, and anion vacancies' 0.6 eV; formation energies were 0.5 eV off for Schottky and Frenkel pairs, nearly all in halides, and a like calculation of neutral oxygen vacancies was 0.8 eV off."}, "notes": ["Charges from +3 to +1 were calculated, in a supercell of 72 atoms whose images lie 10.0 Å apart. There, at one mean-value k-point, away from Γ, VASP relaxed ten defect structures with PBEsol, and then, with r²SCAN, the best at each charge that the defect held. A relaxation stops, often at its first step in the second functional, once it is predicted to gain under 4 meV more in the first or 8 meV in the second, and that gain is counted. One that runs out of steps may have up to 50 meV left. The size correction (after Kumagai and Oba) uses a static permittivity of 22 to 29 by axis.", "Only the nearest neighbours are listed, so longer bonds may be left out. In such a compound of Bi, HSE06's gap may be too wide as well as too narrow, and the levels' depths err with it. The edges' error also passes into the formation energies of charged states, and of those with a shallow or localised carrier.", "The remaining notes are on the crystal's structure and ground state.", "With spin–orbit coupling a gap in r²SCAN is usually too narrow, so it needn't be nearer the real one than the gap without."], "caution": "Some of these results are doubtful; see the notes after them.", "structure": {"cell": {"a": 5.163, "c": 5.01}, "sites": [["Bi", "1a", 0, 0, 0], ["Ga", "1d", "1/3", "2/3", 0.5], ["Te", "1f", "2/3", "1/3", 0.5], ["O", "6l", 0.3741, 0.0073, 0.2854]], "relaxed_in": "r²SCAN", "starting_structure": "a calculated one from the Open Quantum Materials Database"}, "values": {"host_band_gap_eV": 3.58, "stable_charges": [3, 1], "further_charges_may_be_stable": true, "transition_levels": [{"charges": "+3/+1", "above_valence_band_eV": 1.69, "below_conduction_band_eV": 1.89}], "formation_energy_with_fermi_level_at_valence_band_top_eV": {"+3": -3.38, "+2": -1.15, "+1": 0.01}, "formation_energy_with_fermi_level_in_mid_gap_eV": 1.8, "growth_for_these_energies": {"favours_the_defect": "most", "chemical_potentials_from_elements_at_0_K_eV": {"Te": -0.88, "Ga": -3.72}, "in_equilibrium_with": ["solid TeO₂ from the Materials Project", "solid BiTeO₄ from the Materials Project"]}, "opposite_growth": {"chemical_potentials_from_elements_at_0_K_eV": {"Te": -1.5, "Ga": -3.57}, "in_equilibrium_with": ["O₂ gas at 1000 K and 1 bar", "solid Bi₂Ga₄O₉ from the Materials Project"], "adds_to_formation_energy_eV": 0.77}}, "ground_state": {"method": "r²SCAN", "program": "our DFT code", "energy_above_hull_meV_per_atom": 0, "magnetic_order": "none"}, "notes_on_the_results": {"notes": ["Aligned by the mean electrostatic potential, HSE06's valence-band top lies 0.50 eV below r²SCAN's, and its conduction-band bottom 0.27 eV above r²SCAN's, whose gap is 2.81 eV with the supercell's settings. These values leave out spin–orbit coupling, which narrows the ground state's gap by 0.53 eV. Unless it is said below, a deep level stays put while those edges move, so its depth changes by that edge's shift.", "The level (+3/+1) takes more than one electron at once (negative U), and there the charge +2 lies 0.54 eV higher. It isn't known whether the defect can turn negative.", "At a charge of +3, it has 6 O at 1.93 Å, where Ga had 6 O at 1.98 Å. At a charge of +1, it has 6 O at 2.02 to 2.27 Å, where Ga had 6 O at 1.98 Å, and lies 0.3 Å off the site.", "These further numbers aren't settled. With a calculated band mass of 0.51 free-electron masses, a hydrogen-like model would bind the electron at a charge of 0 by roughly 0.012 eV.", "No charge more negative than +1 was calculated. The defect may rearrange again to take more carriers, so which of those are stable isn't known.", "These numbers aren't settled, and are only for information. With the Fermi level at the valence-band top, the formation energy came out at 3.58 eV or less at a charge of 0. A bound isn't a run's energy, but that of the next charge with a weakly bound carrier added.", "O₂ is taken as no richer than at 1000 K and 1 bar, and all else is at 0 K. With the Fermi level less than 1.13 eV above the valence-band top its energy is below zero, so it would form until it had pushed the Fermi level back.", "The remaining notes are on the crystal's structure and ground state.", "Without spin–orbit coupling, a wide gap in r²SCAN of an oxide of Bi is typically within about 10% of the measured edge of absorption."]}, "run_times": {"this_property": ["Our DFT code, r²SCAN single point (9 atoms, 96 k-points): 7 s on 4 vCPUs (AMD EPYC).", "Our DFT code, HSE06 single point with band energies (9 atoms, 96 k-points, bands at 3 k-points): 39 s on 16 vCPUs (AMD EPYC).", "Our DFT code, r²SCAN single point with band energies (9 atoms, 6×6×6 k-mesh, bands at 4 k-points): 10 s on 4 vCPUs (AMD EPYC).", "Our DFT code, r²SCAN DFPT Γ-point phonons, permittivity and Born charges with their ground state (9 atoms, 96 k-points, further k-points of its own for the field's response): 17 s on 16 vCPUs (AMD EPYC).", "pydefect, finite-size charge corrections, 13 runs: 2 to 3 s each on 4 vCPUs, summing to 32 s.", "Its runs, timed or not, include those on the perfect crystal, and any on an element, but not those behind its hull of competing phases."]}}